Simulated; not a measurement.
{"formula": "HfZrMn4", "space_group": "P6_3mc", "property": "electric field gradients and quadrupole couplings", "method": {"name": "r²SCAN", "program": "dft", "known_error": "In our tests on 74 crystals, none a known magnet or with a U, 83 quadrupole couplings lay typically 10% from the measured ones, but small ones can be far off, and in four salts with nearly degenerate d orbitals Fe's Mössbauer splittings were mostly 1.6 to 3 times too large."}, "notes": ["The gradients are for atoms at rest. Vzz is the tensor's principal value of largest size. A coupling is the size of eQVzz/h, for the isotope's tabulated quadrupole moment Q (Stone, IAEA, INDC(NDS)-0833, 2021). A site's number counts its element's sites in the structure's order.", "Spin–orbit coupling is left out, which can move the gradients at and beside Hf. In our tests it moved some heavy elements' by next to nothing, and Bi's in Bi₂Se₃ by over half.", "The remaining notes are on the crystal's structure and ground state.", "r²SCAN can give a metal moments that are too large, or that the real one lacks, and can choose the wrong order.", "r²SCAN's large moments on Mn made several metals' volumes over 5% too large in our tests."], "caution": "Some of these results are doubtful; see the notes after them.", "values": {"sites": {"Hf": {"Vzz_1e21_V_per_m2": -3.73, "asymmetry": 0.01, "isotope": "177Hf", "quadrupole_coupling_size_MHz": 304, "highest_NQR_line_MHz": 65.1}, "Zr": {"Vzz_1e21_V_per_m2": -1.87, "asymmetry": 0.2, "isotope": "91Zr", "quadrupole_coupling_size_MHz": 7.97, "highest_NQR_line_MHz": 2.37}, "Mn1": {"Vzz_1e21_V_per_m2": -2.06, "asymmetry": 0.21, "Vzz_axis": "along c", "isotope": "55Mn", "quadrupole_coupling_size_MHz": 16.4, "highest_NQR_line_MHz": 4.88}, "Mn2": {"Vzz_1e21_V_per_m2": -0.78, "asymmetry": 0.71, "isotope": "55Mn", "quadrupole_coupling_size_MHz": 6.24, "highest_NQR_line_MHz": 1.73}}}, "structure": {"cell": {"a": 5.196, "c": 8.325}, "sites": [["Hf", "2b", "1/3", "2/3", 0], ["Zr", "2b", "1/3", "2/3", 0.3628], ["Mn", "2a", 0, 0, 0.4322], ["Mn", "6c", 0.1709, 0.8291, 0.6813]], "relaxed_in": "r²SCAN", "starting_structure": "a calculated one, made by putting other elements into a structure from the Materials Project or the Crystallography Open Database and relaxing it with the learned potential PET-OMat"}, "ground_state": {"method": "r²SCAN", "program": "dft", "energy_above_hull_meV_per_atom": 3, "magnetic_order": "antiferromagnetic"}, "notes_on_the_results": {"notes": ["By Löwdin's projections, Mn1's d orbitals hold 5.60 electrons, and dxy + dx²−y² − (dxz + dyz)/2 − dz² is +0.01, with z along the axis of Vzz; Mn2's d orbitals hold 5.69 electrons, and dxy + dx²−y² − (dxz + dyz)/2 − dz² is −0.06, with z along the axis of Vzz. These counts move charge from anions to cations, so they compare only between sites with like neighbours, and to about 0.03 electron. A positive imbalance makes Vzz more positive, but uneven p orbitals, which aren't counted, often outweigh it.", "At Hf and Zr, a coarser mesh of k-points may change the gradient by up to a quarter, or by 0.04 × 10²¹ V/m² where it is small.", "The gradients are those of the magnetic state, whose order, uneven filling of the orbitals or slight distortion can give a site a gradient or an asymmetry that the structure's symmetry forbids. Where it makes a site's atoms differ, the largest is given. Vzz runs from −0.78 to +0.31 at Mn2. An NQR line leaves out the hyperfine field of that order, which would split it.", "The remaining notes are on the crystal's structure and ground state.", "A non-collinear magnetic order, of which none was calculated, is likely to be lower.", "In its magnetic order, a distortion strains the crystal by up to 1.3% and shifts atoms by up to 0.07 Å, which is averaged out in the structure that is given."]}, "run_times": {"this_property": ["r²SCAN single point with electric field gradients, 2 runs (24 atoms, spin-polarised): 1.9 min (224 k-points) and 3.2 min (504 k-points) on 16 vCPUs (AMD EPYC).", "r²SCAN single point (24 atoms, 224 k-points, spin-polarised): 2.2 min on 16 vCPUs (AMD EPYC).", "Together these used 2.0 vCPU-hours."]}}